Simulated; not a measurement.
{"formula": "Sr2CaWO6", "space_group": "P2_1/c", "property": "relaxed structure and ground state", "method": {"name": "vdW-DF3-opt2", "program": "VASP 6.6.1", "in_general": "The crystal is relaxed with density functional theory in VASP, a plane-wave PAW code, using vdW-DF3-opt2, a nonlocal van der Waals functional, with spin. DFT starts from a learned potential's guess (PET-MAD or PET-OMat) where that lies near the starting structure, and from the starting structure too where the guess goes far. A few collinear magnetic orders are tried wherever a moment survives, and the relaxation keeps the starting symmetry unless such an order lowers it. All this is at 0 K, for perfectly ordered crystals, without zero-point energy, spin–orbit coupling or a Hubbard U. VASP gives the energies, forces and stresses, and our own optimiser moves the atoms and the cell, with the stress corrected for the finite cutoff."}, "structure": {"cell": {"a": 5.749, "b": 5.874, "c": 10.01, "beta": 125.2}, "sites": [["Sr", "4e", 0.2386, 0.0442, 0.7486], ["Ca", "2a", 0, 0, 0], ["W", "2d", 0.5, 0, 0.5], ["O", "4e", 0.1886, 0.1876, 0.4588], ["O", "4e", 0.2679, 0.7308, 0.4512], ["O", "4e", 0.3572, 0.0279, 0.2723]], "relaxed_in": "vdW-DF3-opt2", "starting_structure": "a measured one from the Crystallography Open Database", "before_relaxation": {"space_group": "P2_1/c", "cell": {"a": 5.8, "b": 5.813, "c": 10.047, "beta": 125.23}, "sites": [["Sr", "4e", 0.2488, 0.0358, 0.7498], ["Ca", "2a", 0, 0, 0], ["W", "2d", 0.5, 0, 0.5], ["O", "4e", 0.181, 0.169, 0.458], ["O", "4e", 0.299, 0.717, 0.46], ["O", "4e", 0.355, 0.018, 0.276]]}}, "values": {"volume_Å3_per_atom": 13.81, "density_g_per_cm3": 5.95, "formation_energy_eV_per_atom": -3.05, "band_gap_eV": 3.14, "least_direct_gap_eV": 3.19, "magnetic_order": "none"}, "measured": ["Measured at 293 K: a = 5.800 Å, b = 5.813 Å, c = 10.047 Å and β = 125.23° (Madariaga et al., Acta Crystallographica B, 2010; COD 2104688). The relaxed volume is 0.2% smaller. In the measured cell, the relaxed fractional coordinates put every atom within 0.17 Å of its measured place."], "notes_on_the_results": {"notes": ["Relaxed Sr₂CaWO₆: space group P2_1/c, 20 atoms in the primitive cell, 13.81 Å³ per atom, 5.95 g/cm³", "Neighbours: Sr has 8 O at 2.49 to 2.91 Å [2 more O at 3.34 to 3.41 Å]. Ca has 6 O (2 at 2.28, 2 at 2.29 and 2 at 2.31 Å) [CaO₆ octahedron]. W has 6 O (4 at 1.93 and 2 at 1.94 Å) [WO₆ octahedron]. O1 has 1 W at 1.93 Å, 1 Ca at 2.29 Å and 3 Sr (1 at 2.51, 1 at 2.77 and 1 at 2.87 Å). O2 has 1 W at 1.94 Å, 1 Ca at 2.31 Å and 3 Sr (1 at 2.52, 1 at 2.74 and 1 at 2.91 Å). O3 has 1 W at 1.93 Å, 1 Ca at 2.28 Å and 2 Sr at 2.49 and 2.58 Å. The shortest Sr–Ca distance is 3.36 Å and Sr–W 3.38 Å.", "DFT ends in this structure both from the starting structure and from a learned potential's guess.", "Formation energy: −3.050 eV per atom, from fcc Sr (space group Fm-3m), fcc Ca (space group Fm-3m), bcc W (space group Im-3m) and O₂ molecules.", "Magnetism: no moments survive from a start with parallel spins.", "Band gap (vdW-DF3-opt2): 3.14 eV, indirect, from a point near k = (0.03, 0.37, 0.18) to Γ. The least direct gap is 3.19 eV, at Γ. Here k is in the reciprocal axes of the conventional cell."]}, "run_times": {"this_calculation": ["VASP, vdW-DF3-opt2 single point, 3 runs (20 atoms): from 90 s (24 k-points, spin-polarised, light settings) to 15 min (72 k-points) on 32 vCPUs, summing to 18 min.", "The learned potential PET-OMat, finite-difference Hessian to precondition DFT's relaxation, 2 runs (20 atoms): 11 to 12 s each on 4 vCPUs (AMD EPYC).", "VASP, vdW-DF3-opt2 relaxation, 2 runs (20 atoms): 3.3 min (24 k-points, 3 steps) and 4.4 min (12 k-points, 6 steps) on 32 vCPUs (AMD EPYC).", "VASP, vdW-DF3-opt2 single point with band energies (20 atoms, 36 k-points, bands at 159 k-points): 10 min on 32 vCPUs (AMD EPYC).", "Together these used 19 vCPU-hours."]}}